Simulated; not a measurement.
{"title": "Dissociative adsorption, on bare wurtzite ZnO(10-10): AlMe₃ monomer dissociates at its bond to Me", "sort": "dissociative adsorption", "process": "Steps of this sort occur in chemical vapour and atomic layer deposition. These molecules and this surface are one of many combinations that were calculated for comparison, and need not be a working process.", "equation": "AlMe₃ → AlMe₂* + Me*", "notation": "A star marks what is bound to the surface. Me is methyl. AlMe₃ arrives as a monomer. Such compounds can form dimers or chains, and the energies leave out what it takes to part those.", "surface": "bare wurtzite ZnO(10-10)", "molecules": ["AlMe₃, trimethylaluminium (TMA)"], "series": [{"series": "on several surfaces: AlMe₃ monomer dissociates at its bond to Me", "what_changes": "the surface", "here": "bare wurtzite ZnO(10-10)"}, {"series": "on bare wurtzite ZnO(10-10): MMe₃ dissociates at its bond to Me", "what_changes": "the central atom M", "here": "Al (monomer)"}, {"series": "on bare wurtzite ZnO(10-10): AlL₃ dissociates at its bond to L", "what_changes": "the ligand L", "here": "Me (monomer)"}, {"series": "on bare wurtzite ZnO(10-10): a precursor of Al dissociates at its bond to Me", "what_changes": "the rest of the precursor", "here": "AlMe₃ monomer"}, {"series": "on bare wurtzite ZnO(10-10): AlMe₃ monomer loses one Me after another, the first as it arrives from the gas", "what_changes": "the number of ligands already lost", "here": 0}], "method": {"slab": "The slab was cut from the bulk crystal, with 4 bilayers, of which the lowest 2 are held. Its back is bare and relaxed. The cell has r²SCAN+rVV10's own lattice constants. For this record DFT relaxed all but the 64 held atoms of the slab's 128 (Zn₆₄O₆₄), in a periodic cell of 12.90 by 10.39 Å at 90° (1.34 nm²) that is 25 Å high.", "dft": "Plane-wave PAW DFT in our DFT code, with a cutoff of 540 eV (around which the plane waves fade out), the Γ point alone, Gaussian smearing of 0.01 eV and a dipole correction. Each gas is one molecule in a box, at the same cutoff. Structures were converged on r²SCAN+rVV10's own forces, to 0.03 eV/Å unless a doubt says otherwise, by our optimiser, in which a learned potential only chooses the next point. Each energy is then a single point with a search for lower electronic states, magnetic ones included. The values in HSE06-D3(BJ), rev-vdW-DF2, RPBE and ωB97M-V are such single points on r²SCAN+rVV10's structures, and not those methods' own minima or saddles. RPBE has no dispersion term, so can put a state that dispersion binds, as it does a large adsorbed molecule, far too high.", "search": "Paths were searched with the potential PET-MAD (PET-MAD-S 1.6, learned from r²SCAN without spin), with D3(BJ) added. From 8 choices of reacting atoms it relaxed 200 poses with the bonds half made, tried to climb from 36 of them to saddles, and drove the bonds from 52 other starts, and found 34 paths, repeats included. The choices were of these sorts: with the molecule's Al brought to an O atom bonded to three Zn, and its C to a Zn atom bonded to three O, across the bond between those; with the molecule's Al brought to an O atom bonded to three Zn, and its C to a Zn atom bonded to three O; with the molecule's Al brought to an O atom bonded to four Zn, and its C to a Zn atom bonded to three O, across the bond between those. A second learned potential made 140 further searches for saddles and relaxed 200 poses of the adsorbed gas. The path that is given began as the second potential's proposal. 4 of the lowest paths were then tried in DFT. The record gives one that runs downhill from the gas if there is one, and otherwise the lowest, preferring those without side reactions. Each saddle has a negative curvature in DFT, and was followed down on both sides. A lower path, or another reaction altogether, may exist. Any barrier between the gas and the path's start wasn't searched for in DFT.", "zero_point_terms": "They are harmonic, from the vibrations of 15 atoms at and around the reacting bonds, with all the others held. Each is for r²SCAN+rVV10's own states, and needn't suit a method whose value is between others. None is given for a value whose free molecule isn't wholly among those atoms.", "warnings": "The optimiser's points go through the program's interface for dynamics, which can warn of a trajectory's energy whenever the search jumps to an unrelated structure. A real change of electronic state at a given structure shows against its single point, and is then listed as a doubt."}, "known_errors": ["This sort of step missed our check against measurements. Against 2 measured activation energies of water's and methanol's sticking on Si(001), with zero-point terms added, r²SCAN+rVV10 was off by 0.45 eV on average (123% of their mean size), and too low in each. On the same structures the error was 0.27 eV (74%) in HSE06-D3(BJ), 0.33 eV (92%) in rev-vdW-DF2, 0.15 eV (40%) in RPBE. An apparent activation energy of sticking is only a rough measure of the saddle's energy from the gas. No precursor was checked.", "In 97 random steps of this kind, searched with one potential, a second search with twice the tries found a path more than 0.1 eV lower, or one with no barrier, in 16, where barriers averaged 0.9 eV. Three slower ones hadn't ended, and neither search can find a mechanism that wasn't among its routes.", "On our structures, mostly of non-metals, VASP's single points repeated 133 of r²SCAN+rVV10's barriers to 0.008 eV on average (1% of their mean size), and 159 reaction energies to 0.012 eV (1%). A finer k-mesh moved such values by under 0.01 eV on average (under 1%), and by 0.17 eV at most.", "Energies are electronic ones, extrapolated to no smearing, with no zero-point, thermal or entropy terms and no spin–orbit coupling. They hold for this slab and coverage, and the slab's size wasn't varied for this case."], "reacting_bonds": {"site_and_mechanism": "with the molecule's Al brought to an O atom bonded to three Zn, and its C to a Zn atom bonded to three O", "bonds_to_form": ["Al129–O128", "C130–Zn119"], "bonds_to_break": ["Al129–C130"]}, "outcome": "One saddle was found on the path.", "values": [{"quantity": "barrier"}, {"quantity": "saddle's energy from the gas"}, {"quantity": "reverse barrier"}, {"quantity": "largest rise"}, {"quantity": "adsorption energy", "definition": "The energy of the path's start less that of the reactants apart. It's negative where the gas binds, before it reacts. Only places near the reacting sites were searched.", "eV": {"r²SCAN+rVV10": -2.48, "HSE06-D3(BJ)": -2.57, "rev-vdW-DF2": -2.15, "RPBE": -1.17, "ωB97M-V": -2.49}, "agreement": "The slab's 4 methods with dispersion agree on the sign, and span 0.42 eV, or 17% of r²SCAN+rVV10's value. RPBE, without dispersion, has the same sign as r²SCAN+rVV10."}, {"quantity": "reaction energy", "definition": "The energy of the path's end less that of the reactants apart. It's negative where the step releases energy. The product is the minimum in which this path ends, and may not be the lowest.", "eV": {"r²SCAN+rVV10": -1.27, "HSE06-D3(BJ)": -1.1, "rev-vdW-DF2": -0.97, "RPBE": 0.23, "ωB97M-V": -1.18}, "agreement": "The slab's 4 methods with dispersion agree on the sign, and span 0.30 eV, or 24% of r²SCAN+rVV10's value. RPBE, without dispersion, has the opposite sign to r²SCAN+rVV10."}, {"quantity": "reaction energy to the lowest product found", "definition": "The same equation's energy, to the lowest product of a separate search over sites and conformers, which a learned potential proposed and DFT relaxed. No path to that product was calculated. This case's series take this value. Its route or site, before it relaxed: with the molecule's Al brought to an O atom bonded to three Zn, and its C to a Zn atom bonded to three O. In it Zn114 is bonded to C134, O106, O108 and O122; O128 is bonded to Al129, Zn104, Zn98 and Zn120; Al129 is bonded to O128, O122, C130 and C138; C134 is bonded to H136, H135, H137 and Zn114.", "eV": {"r²SCAN+rVV10": -2.86, "HSE06-D3(BJ)": -2.84, "rev-vdW-DF2": -2.54, "RPBE": -1.51, "ωB97M-V": -2.87}, "agreement": "The slab's 4 methods with dispersion agree on the sign, and span 0.33 eV, or 12% of r²SCAN+rVV10's value. RPBE, without dispersion, has the same sign as r²SCAN+rVV10."}], "states": {"about": "All of these are r²SCAN+rVV10's, unless a key names another method. An atom's number is its place in the cell, and a bonded neighbour is any atom within about 1.3 times the sum of the covalent radii, which at a saddle can be a mere contact. Energies count from the surface before the step, with any arriving gas far away. An imaginary wavenumber is from DFT's curvature along a direction that the optimiser's model gave, so its size is a lower limit. Stiff vibrations are the harmonic ones above 1300 cm⁻¹, of the atoms around the reacting bonds alone. A slab's gap and edges are those of the whole thin slab at its k-points, surface states and underside included, so they aren't the material's own. Where a molecule has no bound empty level, its LUMO is a state of its box. The dipole is the whole cell's, and is positive where its positive end is on top.", "in_order": [{"state": "the surface before the step", "is": "a minimum", "bonded_neighbours_Å": {"Zn119": "O127 1.84, O105 1.91, O111 1.91", "O128": "Zn120 1.84, Zn98 1.91, Zn104 1.91"}, "bader_charges_e": {"Zn119": 1.25, "O128": -1.25}, "gap_eV": {"r²SCAN+rVV10": 1.26, "HSE06-D3(BJ)": 2.55}, "band_edges_from_the_vacuum_eV": {"r²SCAN+rVV10": {"highest_filled": -5.89, "lowest_empty": -4.63}, "HSE06-D3(BJ)": {"highest_filled": -6.7, "lowest_empty": -4.15}}, "dipole_e_Å": -0.01}, {"state": "the arriving gas", "is": "a molecule of AlC₃H₉", "lengths_Å": {"Al129–C130": 1.95}, "stiff_vibrations_per_cm": [1443, 1446, 3005, 3067, 3098], "bonded_neighbours_Å": {"Al129": "C130 1.95, C134 1.95, C138 1.95", "C130": "H133 1.09, H132 1.09, H131 1.10, Al129 1.95"}, "bader_charges_e": {"Al129": 2.35, "C130": -0.75}, "homo_lumo_gap_eV": {"r²SCAN+rVV10": 5.74, "HSE06-D3(BJ)": 6.39}}, {"state": "the path's start", "is": "a minimum", "energy_eV": -2.48, "lengths_Å": {"Al129–O128": 5.5, "C130–Zn119": 2.07, "Al129–C130": 2.23}, "stiff_vibrations_per_cm": [1445, 1453, 2976, 3034, 3087], "bonded_neighbours_Å": {"Zn119": "O105 1.96, O111 1.96, O127 2.07, C130 2.07", "O128": "Zn120 1.84, Zn104 1.92, Zn98 1.92", "Al129": "O127 1.81, C138 1.96, C134 1.96, C130 2.23", "C130": "H132 1.09, H131 1.09, H133 1.10, Zn119 2.07, Al129 2.23"}, "bader_charges_e": {"Zn119": 1.2, "O128": -1.25, "Al129": 2.43, "C130": -0.7, "sum over the atoms from the gas": 0.27}, "gap_eV": {"r²SCAN+rVV10": 1.3, "HSE06-D3(BJ)": 2.54}, "dipole_e_Å": -0.08, "other_bonds_since_the_reactants": "O127–Al129 formed"}, {"state": "the saddle", "is": "a saddle", "energy_eV": -1.14, "lengths_Å": {"Al129–O128": 2.45, "C130–Zn119": 1.94, "Al129–C130": 4.05}, "angles_deg": {"C130–Al129–O128": 153, "Al129–C130–Zn119": 105}, "imaginary_wavenumber_per_cm": 115, "stiff_vibrations_per_cm": [1444, 1452, 3020, 3106, 3114], "bonded_neighbours_Å": {"Zn119": "C130 1.94, O105 1.96, O111 1.96", "O128": "Zn120 1.93, Zn104 1.98, Zn98 1.98", "Al129": "O127 1.80, C134 1.96, C138 1.96", "C130": "H131 1.09, H132 1.09, H133 1.09, Zn119 1.94"}, "bader_charges_e": {"Zn119": 1.0, "O128": -1.31, "Al129": 2.41, "C130": -0.34, "sum over the atoms from the gas": 0.57}, "gap_eV": {"r²SCAN+rVV10": 1.3, "HSE06-D3(BJ)": 2.58}, "dipole_e_Å": 0.09, "other_bonds_since_the_reactants": "Zn120–O127 and O127–Al129 formed, and Zn119–O127 parted"}, {"state": "the path's end", "is": "a minimum", "energy_eV": -1.27, "lengths_Å": {"Al129–O128": 1.94, "C130–Zn119": 1.94, "Al129–C130": 4.33}, "stiff_vibrations_per_cm": [1441, 1447, 3020, 3105, 3119], "bonded_neighbours_Å": {"Zn119": "C130 1.94, O111 1.96, O105 1.96", "O128": "Al129 1.94, Zn120 2.02, Zn98 2.02, Zn104 2.02", "Al129": "O127 1.88, O128 1.94, C134 1.98, C138 1.98", "C130": "H131 1.09, H132 1.09, H133 1.09, Zn119 1.94"}, "bader_charges_e": {"Zn119": 0.99, "O128": -1.42, "Al129": 2.46, "C130": -0.34, "sum over the atoms from the gas": 0.61}, "gap_eV": {"r²SCAN+rVV10": 1.31, "HSE06-D3(BJ)": 2.59}, "dipole_e_Å": 0.0, "other_bonds_since_the_reactants": "Zn120–O127 and O127–Al129 formed, and Zn119–O127 parted"}]}, "structures": {"about": "Positions in Å of the reacting groups and the atoms that hold them, with the vacuum along +z. The slab is periodic in its plane, so two bonded atoms may be printed a cell apart. The minima and saddles are r²SCAN+rVV10's.", "the path's start": "Zn98 12.90 0.00 14.49; Zn104 9.68 0.00 14.49; O105 12.84 1.97 14.38; O111 9.74 1.97 14.38; Zn119 11.29 2.55 15.44; Zn120 11.29 -2.42 14.99; O127 11.29 4.62 15.34; O128 11.29 -0.61 15.33; Al129 11.29 4.59 17.16; C130 11.29 2.39 17.50; H131 12.17 2.53 18.13; H132 10.40 2.52 18.13; H133 11.29 1.31 17.30; C134 12.94 5.33 17.92; H135 13.86 4.86 17.57; H136 12.92 5.29 19.01; H137 13.01 6.39 17.67; C138 9.64 5.33 17.92; H139 8.72 4.87 17.57; H140 9.66 5.29 19.01; H141 9.58 6.40 17.67", "the saddle": "Zn98 12.81 -0.19 14.53; Zn104 9.77 -0.19 14.53; O105 12.78 1.82 14.40; O111 9.80 1.81 14.40; Zn119 11.29 2.41 15.53; Zn120 11.29 -2.80 14.18; O127 11.29 5.86 15.48; O128 11.29 -1.21 15.27; Al129 11.29 7.19 16.70; C130 11.28 3.18 17.31; H131 12.17 3.80 17.46; H132 10.40 3.80 17.45; H133 11.28 2.38 18.05; C134 13.08 7.43 17.47; H135 13.80 6.72 17.01; H136 13.12 7.20 18.54; H137 13.45 8.45 17.36; C138 9.50 7.43 17.47; H139 8.79 6.73 17.01; H140 9.46 7.19 18.54; H141 9.13 8.45 17.37", "the path's end": "Zn98 12.82 -0.23 14.50; Zn104 9.76 -0.23 14.50; O105 12.77 1.77 14.39; O111 9.81 1.77 14.39; Zn119 11.29 2.43 15.50; Zn120 11.29 -2.92 13.94; O127 11.29 5.98 15.42; O128 11.29 -1.35 15.21; Al129 11.29 7.55 16.46; C130 11.29 3.29 17.23; H131 12.18 3.91 17.35; H132 10.40 3.91 17.35; H133 11.29 2.51 18.00; C134 13.05 7.58 17.37; H135 13.79 6.90 16.89; H136 12.99 7.16 18.38; H137 13.50 8.57 17.47; C138 9.53 7.57 17.37; H139 8.79 6.90 16.89; H140 9.59 7.15 18.38; H141 9.08 8.56 17.47"}, "run_times": ["search for the step's paths with the learned potential PET-MAD and D3(BJ) (141 atoms): 10,211 s on 16 vCPUs (AMD EPYC).", "first guesses at the step's saddles with the learned potential PET-MAD and D3(BJ) (141 atoms): 542 s on 16 vCPUs (AMD EPYC).", "searches for saddles and their ends with a learned potential, and not DFT, 3 runs (141 atoms): 15 to 203 s each on one shared H100.", "turning groups about their bonds, with no energies: 2 s on 4 vCPUs (AMD EPYC).", "relaxations with a learned potential, and not DFT, 2 runs (141 atoms): 32 to 59 s each on one shared H100.", "checks of the proposed structures with the learned potential PET-MAD and D3(BJ), 2 runs (141 atoms): 26 to 294 s each on 8 vCPUs (AMD EPYC).", "r²SCAN+rVV10 relaxation in our DFT code, with the learned potential PET-MAD choosing the steps, 7 runs (128 to 141 atoms): 57 to 181 s each on 16 vCPUs (AMD EPYC, Intel Xeon).", "r²SCAN+rVV10 single point in our DFT code, with a search for lower electronic states, 10 runs (128 to 141 atoms): 47 to 224 s each on 16 vCPUs (AMD EPYC, Intel Xeon).", "r²SCAN+rVV10 relaxation of a molecule in our DFT code, with the learned potential PET-MAD choosing the steps (13 atoms): 27 s on 8 vCPUs (AMD EPYC).", "r²SCAN+rVV10 single point of a molecule in our DFT code, with a search for lower electronic states (13 atoms): 34 s on 8 vCPUs (AMD EPYC).", "r²SCAN+rVV10 search for saddles and their ends in our DFT code, with the learned potential PET-MAD choosing the steps (141 atoms): 1,243 s on 16 vCPUs (Intel Xeon).", "search for the lowest product with the learned potential PET-MAD and D3(BJ) (141 atoms): 439 s on 16 vCPUs (Intel Xeon).", "rev-vdW-DF2 single point in our DFT code, with a search for lower electronic states, 2 runs (128 to 141 atoms): 34 to 54 s each on 16 vCPUs (AMD EPYC).", "RPBE single point in our DFT code, with a search for lower electronic states, 2 runs (128 to 141 atoms): 28 to 39 s each on 16 vCPUs (AMD EPYC).", "HSE06-D3(BJ) single point in our DFT code, with a search for lower electronic states (141 atoms): 333 s on 16 vCPUs (AMD EPYC).", "ωB97M-V single point in our DFT code, with a search for lower electronic states (141 atoms): 816 s on 16 vCPUs (AMD EPYC).", "rev-vdW-DF2 single point of a molecule in our DFT code, with a search for lower electronic states (13 atoms): 18 s on 8 vCPUs (AMD EPYC).", "RPBE single point of a molecule in our DFT code, with a search for lower electronic states (13 atoms): 9 s on 8 vCPUs (AMD EPYC).", "HSE06-D3(BJ) single point of a molecule in our DFT code, with a search for lower electronic states (13 atoms): 23 s on 8 vCPUs (AMD EPYC).", "ωB97M-V single point of a molecule in our DFT code, with a search for lower electronic states (13 atoms): 65 s on 8 vCPUs (AMD EPYC).", "HSE06-D3(BJ) single point in our DFT code, with a search for lower electronic states (128 atoms): 14 s on one H200.", "ωB97M-V single point in our DFT code, with a search for lower electronic states (128 atoms): 24 s on one H200.", "rev-vdW-DF2 single points on 3 structures in our DFT code, with a search for lower electronic states (141 atoms): 851 s on 16 vCPUs (Intel Xeon).", "RPBE single points on 3 structures in our DFT code, with a search for lower electronic states (141 atoms): 228 s on 16 vCPUs (Intel Xeon).", "HSE06-D3(BJ) single points on 3 structures in our DFT code, with a search for lower electronic states (141 atoms): 1,132 s on 16 vCPUs (Intel Xeon).", "ωB97M-V single points on 3 structures in our DFT code, with a search for lower electronic states (141 atoms): 2,784 s on 16 vCPUs (AMD EPYC).", "r²SCAN+rVV10 force constants by finite differences in our DFT code, 4 runs (128 to 141 atoms): 282 to 1,693 s each on 16 vCPUs (AMD EPYC, Intel Xeon).", "r²SCAN+rVV10 force constants by finite differences in our DFT code (13 atoms): 153 s on 8 vCPUs (AMD EPYC)."]}